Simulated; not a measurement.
{"material": "amorphous SiO₂/largely crystalline HfO₂ with an oxide layer of Be, at 3.6×10¹⁴ cations/cm²", "family": "thinner and thicker dipole layers between amorphous silica and largely crystalline hafnia", "design": {"dopant": "Be", "codopant": null, "share": 50, "cations": 4}, "added_cations_1e14_per_cm2": {"Be": 3.63}, "method": "Learned potentials made this structure. NEP89 quenched the two films, and PET-MAD relaxed them, and then, with every mass set to 25 u, melted the middle of the stack at 5000 K, held it at 3200 K for 4.5 ps, cooled it to 1400 K in 9 ps and then to 100 K, and relaxed it. r²SCAN at 500 eV (PAW, Γ point, dipole correction) then relaxed it for up to 12 steps, towards 0.12 eV/Å. Atoms tagged 0 stayed where the potentials put them, and those tagged 2 moved as one body. The undoped stacks' and crystalline oxides' values were calculated beforehand in the DFT code, with the same PAW files. A threshold shift is the vacuum step of a blank, which is the same stack with a layer of HfO₂, less this stack's. The blank's layer has as many cations as this one. What HSE06 adds to the blank is taken from a blank with eight. No cell was tested for whether bonds still join the silica to the hafnia.", "check_against_measurements": "At this dose the method failed its check. With La, Al and Y, mean shifts from the blank were 0.165 V off, where predicting no shift gives 0.166, though the three came out in the measured order. From the stack with no layer, which wasn't the check's zero, they were 0.05 V off. The measured values were interpolated or scaled from other doses, and the other elements and quantities are unchecked at this one. No measured shift was compared for Be.", "limits": "There is no silicon channel, gate metal or fixed charge, and the layer was put at the interface by hand. The potentials have no explicit long-range electrostatics. PET-MAD's energies favour large dipoles more than r²SCAN's do, so it probably exaggerates differences between layers. The slab's free faces can set its gap. The melt's height is fixed by an assumed volume for each oxide, which the added thickness mostly repeats.", "note": "This is one small glass. Its step scatters from glass to glass by 0.6 to 1.2 V, depending on the layer, so only the mean of many is a prediction. A state's shares are as the DFT code divides it among the atoms, and another division would give other shares.", "zero_of_the_shifts": "The blank only adds HfO₂ to HfO₂, which should shift nothing, yet its vacuum step lies 0.21 ± 0.05 V from that of the stack with no layer, for an unknown cause. So the zero of these shifts is unsure by about that much, and those from the blank were mostly more negative than the measured ones.", "threshold_shift_of_all_cells_V": {"mean": 0.007, "standard_error": 0.064, "cells": 128, "mean_from_the_stack_with_no_layer": 0.22}, "r2SCAN": {"vacuum_step_hafnia_less_silica_eV": -1.907, "slab_gap_eV": 3.971, "highest_filled_state_shares": {"Si": 0.03, "O": 0.94, "Hf": 0.02, "Be": 0.01}, "lowest_empty_state_shares": {"Si": 0.0, "O": 0.37, "Hf": 0.62, "Be": 0.0}, "threshold_shift_V": 0.251, "largest_force_left_eV_per_angstrom": 0.083, "dopants": {"Be": {"effective_coordination_number": 3.1, "oxygen_bond_angstrom": 1.591, "share_of_its_oxygens_on_Si": 0.42, "share_of_its_oxygens_on_Hf": 0.75}}, "Si_O_Si_bridges": 42, "oxygens_on_one_Si": 12, "O_O_bonds": 0}, "structure_from_the_learned_potentials": {"cell_angstrom": [10.5, 10.5, 27.0], "elements": "Si O O Si O O Si O O O O O O O O O O O Si Si O Si O O O O Si Si O O Si O O Si Si O Si O Si Si O O O O Si Si O O O O O O O Si Si O O O Si Si Si O O Si O O O Si O O O Si O O O O Hf O O O O Hf O O O O Hf O O O O O O Hf O Hf O O Hf O O O O Hf Hf Hf Hf Hf O Hf Hf Hf Hf O Hf Hf Hf O Hf O O O O Hf O Hf O O O O O O O O O O Hf O O Hf O Hf O O O O Be Be O Be O Be", "tags": "00100110100011011001000010011011101100100111100001101101110010010111010111121121111211222212122221221222112121112122112211122111221212221122211211111111", "positions_angstrom": [[9.808, 4.388, 6.079], [6.827, 3.411, 7.873], [9.361, 6.92, 12.204], [0.954, 9.727, 6.527], [6.502, 7.398, 5.531], [5.005, 6.807, 9.885], [3.002, 4.513, 9.281], [2.878, 5.903, 8.435], [8.693, 7.63, 9.831], [0.759, 0.532, 5.541], [5.803, 4.938, 6.083], [9.678, 7.114, 7.535], [5.295, 6.028, 12.454], [3.363, 1.678, 11.534], [9.866, 4.404, 7.694], [3.053, 8.302, 9.413], [9.165, 1.773, 12.157], [4.779, 7.23, 7.368], [6.358, 0.833, 6.515], [9.048, 1.843, 13.769], [8.28, 4.0, 5.685], [10.03, 7.358, 5.971], [0.396, 3.266, 5.586], [7.738, 0.859, 7.413], [6.167, 4.591, 10.296], [0.888, 8.255, 5.845], [6.811, 3.658, 6.277], [9.935, 6.994, 10.706], [2.084, 9.925, 11.222], [4.859, 0.7, 7.231], [10.437, 4.236, 9.192], [3.205, 7.835, 12.16], [4.947, 2.368, 13.044], [3.263, 0.778, 7.665], [5.811, 3.41, 9.225], [3.532, 4.862, 10.803], [3.914, 7.117, 8.711], [10.159, 9.804, 7.549], [5.007, 1.499, 11.603], [6.037, 6.415, 6.726], [4.265, 3.652, 8.692], [9.816, 8.323, 14.32], [5.727, 2.117, 10.244], [1.536, 3.837, 9.209], [5.031, 5.579, 10.938], [0.844, 1.93, 6.392], [7.196, 6.24, 7.885], [6.655, 10.052, 5.534], [10.175, 5.834, 5.405], [0.864, 1.583, 10.733], [10.259, 5.569, 10.057], [2.39, 1.992, 6.955], [0.85, 7.762, 10.74], [2.295, 0.887, 10.64], [7.415, 8.677, 5.928], [10.149, 0.826, 14.453], [9.51, 3.165, 9.961], [3.058, 0.888, 9.228], [9.21, 0.554, 8.06], [8.287, 7.394, 8.303], [9.763, 1.739, 10.662], [6.299, 2.237, 5.67], [8.869, 8.301, 5.284], [2.342, 8.377, 10.899], [10.222, 1.77, 7.591], [7.539, 7.025, 14.049], [7.53, 1.526, 14.204], [6.953, 5.775, 14.823], [7.6, 8.695, 7.57], [9.116, 0.598, 9.684], [2.43, 9.941, 7.195], [8.644, 7.947, 13.258], [6.992, 4.387, 14.054], [8.025, 9.76, 15.86], [4.34, 8.149, 15.997], [6.336, 8.96, 21.705], [8.044, 6.762, 17.71], [4.435, 0.274, 15.958], [2.838, 8.962, 21.707], [4.137, 3.65, 14.906], [6.471, 7.914, 17.326], [9.777, 4.383, 16.037], [6.295, 5.527, 18.106], [4.583, 6.557, 19.703], [1.486, 0.279, 15.87], [5.601, 8.965, 14.008], [4.581, 2.559, 21.279], [9.835, 6.521, 21.664], [1.085, 9.281, 19.894], [2.835, 3.708, 21.716], [8.08, 5.553, 16.05], [6.332, 1.266, 21.65], [3.015, 2.607, 17.311], [2.835, 10.396, 20.173], [1.077, 1.311, 19.694], [6.337, 10.397, 20.177], [4.581, 1.306, 19.693], [9.758, 7.884, 17.341], [9.836, 10.401, 20.18], [9.836, 8.964, 21.712], [0.591, 3.076, 16.728], [4.586, 9.279, 19.888], [8.085, 1.31, 19.698], [4.587, 7.813, 21.284], [1.192, 1.391, 17.648], [2.891, 9.369, 16.565], [1.082, 2.559, 21.284], [4.699, 6.65, 17.439], [6.33, 3.708, 21.707], [1.054, 6.854, 17.599], [9.933, 9.553, 15.9], [6.093, 2.814, 14.689], [8.088, 7.813, 21.284], [6.06, 10.471, 17.965], [6.333, 5.148, 20.183], [2.834, 5.148, 20.189], [4.786, 1.474, 17.577], [5.622, 0.086, 11.895], [1.086, 7.815, 21.289], [9.833, 1.268, 21.654], [1.384, 8.113, 15.876], [2.84, 0.166, 18.111], [0.806, 5.619, 15.757], [9.835, 5.151, 20.19], [8.088, 6.559, 19.702], [4.38, 7.285, 13.683], [9.847, 5.362, 18.006], [7.865, 9.167, 12.612], [8.086, 4.033, 19.897], [8.089, 9.282, 19.891], [2.783, 7.91, 17.998], [2.835, 6.52, 21.66], [6.048, 2.628, 16.652], [2.831, 1.266, 21.645], [1.084, 4.034, 19.902], [6.338, 6.517, 21.654], [6.104, 9.472, 16.035], [2.071, 2.476, 14.353], [4.58, 4.03, 19.892], [8.083, 2.562, 21.284], [9.832, 3.71, 21.716], [2.543, 3.993, 15.978], [2.9, 5.4, 17.535], [1.081, 6.562, 19.706], [10.185, 0.112, 17.82], [5.493, 6.082, 15.44], [1.554, 6.829, 14.959], [1.142, 1.295, 14.688], [2.844, 6.275, 14.491], [3.51, 2.724, 13.766], [9.464, 3.297, 14.445], [6.415, 9.629, 12.777]]}, "structure_after_r2SCAN": {"cell_angstrom": [10.5, 10.5, 27.0], "elements": "Si O O Si O O Si O O O O O O O O O O O Si Si O Si O O O O Si Si O O Si O O Si Si O Si O Si Si O O O O Si Si O O O O O O O Si Si O O O Si Si Si O O Si O O O Si O O O Si O O O O Hf O O O O Hf O O O O Hf O O O O O O Hf O Hf O O Hf O O O O Hf Hf Hf Hf Hf O Hf Hf Hf Hf O Hf Hf Hf O Hf O O O O Hf O Hf O O O O O O O O O O Hf O O Hf O Hf O O O O Be Be O Be O Be", "tags": "00100110100011011001000010011011101100100111100001101101110010010111010111121121111211222212122221221222112121112122112211122111221212221122211211111111", "positions_angstrom": [[9.808, 4.388, 6.079], [6.827, 3.411, 7.873], [9.389, 6.748, 12.113], [0.954, 9.727, 6.527], [6.502, 7.398, 5.531], [5.041, 6.758, 9.833], [3.015, 4.513, 9.275], [2.878, 5.903, 8.435], [8.717, 7.603, 9.821], [0.759, 0.532, 5.541], [5.803, 4.938, 6.083], [9.678, 7.114, 7.535], [5.472, 6.029, 12.341], [3.507, 1.685, 11.537], [9.866, 4.404, 7.694], [3.078, 8.294, 9.451], [9.131, 1.724, 12.088], [4.779, 7.23, 7.368], [6.358, 0.833, 6.515], [9.108, 1.688, 13.7], [8.28, 4.0, 5.685], [10.03, 7.358, 5.971], [0.396, 3.266, 5.586], [7.738, 0.859, 7.413], [6.183, 4.485, 10.289], [0.888, 8.255, 5.845], [6.811, 3.658, 6.277], [9.99, 6.977, 10.646], [2.236, 9.94, 11.316], [4.859, 0.7, 7.231], [10.497, 4.23, 9.162], [3.168, 7.736, 12.181], [5.356, 2.052, 12.773], [3.263, 0.778, 7.665], [5.816, 3.368, 9.168], [3.562, 4.858, 10.796], [3.914, 7.117, 8.711], [10.159, 9.804, 7.549], [5.188, 1.283, 11.35], [6.037, 6.415, 6.726], [4.265, 3.652, 8.692], [10.046, 8.31, 14.008], [5.799, 1.974, 10.007], [1.581, 3.786, 9.176], [5.087, 5.53, 10.876], [0.844, 1.93, 6.392], [7.196, 6.24, 7.885], [6.655, 10.052, 5.534], [10.175, 5.834, 5.405], [0.921, 1.558, 10.796], [10.432, 5.605, 9.969], [2.39, 1.992, 6.955], [0.829, 7.874, 10.748], [2.361, 0.893, 10.68], [7.415, 8.677, 5.928], [10.318, 0.725, 14.239], [9.594, 3.182, 9.982], [3.076, 0.88, 9.244], [9.21, 0.554, 8.06], [8.287, 7.394, 8.303], [9.817, 1.735, 10.645], [6.299, 2.237, 5.67], [8.869, 8.301, 5.284], [2.358, 8.382, 10.93], [10.222, 1.77, 7.591], [7.662, 7.111, 13.974], [7.621, 1.298, 14.188], [7.177, 5.716, 14.562], [7.6, 8.695, 7.57], [9.162, 0.602, 9.677], [2.43, 9.941, 7.195], [8.783, 7.924, 13.078], [7.223, 4.387, 13.698], [8.336, 9.543, 15.667], [4.605, 8.062, 15.647], [6.647, 8.929, 21.333], [8.31, 6.823, 17.349], [4.698, 0.222, 15.61], [3.149, 8.932, 21.335], [4.329, 3.508, 14.34], [6.668, 7.887, 17.03], [9.99, 4.313, 15.833], [6.61, 5.506, 17.769], [4.894, 6.526, 19.331], [1.76, 0.202, 15.516], [5.746, 8.928, 13.676], [4.892, 2.528, 20.907], [10.145, 6.49, 21.292], [1.396, 9.251, 19.522], [3.146, 3.677, 21.344], [8.317, 5.517, 15.764], [6.643, 1.235, 21.278], [3.298, 2.576, 16.85], [3.146, 10.366, 19.801], [1.388, 1.28, 19.322], [6.648, 10.366, 19.805], [4.892, 1.276, 19.321], [10.106, 7.813, 17.044], [10.147, 10.37, 19.808], [10.147, 8.934, 21.34], [0.884, 3.021, 16.36], [4.897, 9.249, 19.516], [8.396, 1.279, 19.326], [4.897, 7.782, 20.911], [1.515, 1.37, 17.277], [3.174, 9.325, 16.201], [1.393, 2.528, 20.912], [4.977, 6.562, 17.118], [6.64, 3.677, 21.334], [1.406, 6.754, 17.243], [10.25, 9.451, 15.634], [6.296, 2.821, 14.382], [8.398, 7.782, 20.912], [6.364, 10.473, 17.568], [6.644, 5.117, 19.811], [3.144, 5.118, 19.817], [5.025, 1.455, 17.212], [5.658, -0.212, 11.424], [1.396, 7.784, 20.917], [10.144, 1.238, 21.282], [1.708, 8.002, 15.477], [3.147, 0.139, 17.746], [0.954, 5.537, 15.355], [10.146, 5.12, 19.818], [8.399, 6.528, 19.33], [4.545, 7.237, 13.561], [10.136, 5.299, 17.687], [8.014, 9.112, 12.358], [8.396, 4.002, 19.525], [8.4, 9.251, 19.519], [3.057, 7.9, 17.659], [3.146, 6.489, 21.288], [6.201, 2.726, 16.341], [3.142, 1.235, 21.273], [1.395, 4.004, 19.53], [6.649, 6.487, 21.282], [6.395, 9.447, 15.696], [2.24, 2.369, 13.966], [4.891, 4.0, 19.52], [8.394, 2.531, 20.912], [10.143, 3.679, 21.344], [2.779, 3.959, 15.446], [3.12, 5.347, 17.202], [1.392, 6.531, 19.334], [10.495, 0.082, 17.492], [5.706, 5.918, 15.209], [1.793, 6.671, 14.623], [1.317, 1.213, 14.365], [3.111, 5.983, 14.371], [3.695, 2.46, 13.247], [9.471, 3.138, 14.367], [6.527, 9.486, 12.416]]}, "run_times": ["melt and quench of 2 cells with the learned potential PET-MAD, 64 runs (152 atoms): 2,042 to 4,110 s each on 4 vCPUs (AMD EPYC, Intel Xeon).", "r²SCAN relaxation, 128 runs (152 atoms): 95 to 919 s each on 16 vCPUs (AMD EPYC, Intel Xeon).", "HSE06 single point, 4 runs (152 atoms): 384 to 696 s each on 16 vCPUs (AMD EPYC, Intel Xeon)."]}